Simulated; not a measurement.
{"formula": "MgIn3", "space_group": "P4/mmm", "property": "Bader charges", "method": {"name": "r²SCAN, with Bader's analysis of the density", "program": "our DFT code", "known_error": "In our tests on over 100 crystals, our DFT code's and VASP's mean charges of an element differed by 0.01 e in the median, and by about 0.3 e at most, in perchlorates, where our DFT code's match a calculation with all the electrons."}, "notes": ["Sites are numbered by element in the order of the structure's list, and are given only where an element's atoms differ by 0.05 e or more.", "A Bader charge is not an oxidation state: in a salt it's usually smaller, and in an alloy it also counts how the atoms share the space.", "Our own script averages the atoms' charges, and gives any maximum of the density on a bond between two like atoms of a non-metal or metalloid to those atoms.", "Electrons between the atoms, as in an electride, count as an atom's unless the density has a maximum there."], "caution": "The crystal's structure or ground state is in some doubt; see the notes after the results.", "values": {"mean_charges_e": {"Mg": 1.39, "In": -0.46}, "charges_of_unlike_sites_e": {"In1": 0.02, "In2": -0.71}, "mean_basin_volumes_Å3": {"Mg": 8.5, "In": 29.9}}, "structure": {"cell": {"a": 3.319, "c": 8.905}, "sites": [["Mg", "1a", 0, 0, 0], ["In", "1b", 0, 0, 0.5], ["In", "2h", 0.5, 0.5, 0.2345]], "relaxed_in": "r²SCAN", "starting_structure": "a calculated one from the Alexandria database"}, "ground_state": {"method": "r²SCAN", "program": "our DFT code", "energy_above_hull_meV_per_atom": 30, "magnetic_order": "none"}, "notes_on_the_results": {"notes": ["The remaining notes are on the crystal's structure and ground state.", "Another structure of this formula, one from the Materials Project in space group Pm-3m, lies 15 meV per atom below the crystal."]}, "run_times": {"this_property": ["Our DFT code, r²SCAN single point with Bader charges (4 atoms, 2,000 k-points): 14 s on 4 vCPUs (AMD EPYC)."]}}